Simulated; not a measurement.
{"formula": "Rb2PuO3", "space_group": "C2/m", "property": "relaxed structure and formation energy", "method": {"name": "r²SCAN+U (U = 1 eV on Pu)", "program": "dft", "known_error": "On 18 oxides and halides of Np and Pu in our tests, each left out of the fit of its elements' energies, it missed measured formation enthalpies by 0.04 eV per atom on average, but, partly against estimated enthalpies, it put some halides 0.05 to 0.27 too low."}, "notes": ["A learned potential took the relaxation's first steps, and DFT finished it. No distortion of lower symmetry was looked for, except any that an order of spins or orbitals brings, so the crystal may be unstable against one.", "The values with spin–orbit coupling rest on a further run, with no atom moved and the spins started along c. All the others leave it out.", "The hull is built from a list of measured and predicted phases of these elements, in the same method. Most of those were relaxed by a learned potential and then loosely by DFT, which in a few left the potential's cell as it was.", "The energies of the metals with a U, and of O₂, F₂ and Cl₂, each have a shift that is fitted to measured formation enthalpies.", "The density takes Pu's mass number as 244.", "A label such as Rb1 counts that element's sites, in the structure's order.", "The formation energy is relative to bcc Rb, Pu's fitted energy and O₂'s fitted energy.", "Our list of phases has no other structure of this formula, so none was compared.", "The moments on plutonium are the spins alone, without the orbital moment, which opposes the spin and is usually as large or larger. The real moments on plutonium, and their order, may be quite different, or they may vanish.", "Plutonium has no stable isotope, so this crystal is radioactive.", "The formation energy isn't corrected for spin–orbit coupling.", "In our tests on NpO₂ and PuO₂, the gap in r²SCAN+U was 0.9 to 1.4 eV too narrow (against the measured gaps in McCleskey et al., J. Appl. Phys. 113, 013515, 2013).", "r²SCAN+U can choose the wrong magnetic order, or give one to a crystal that really has none."], "caution": "Some of these results are doubtful; see the notes after them.", "values": {"formation_energy_eV_per_atom": -2.512, "energy_above_hull_meV_per_atom": 0, "band_gap_eV": 1.47, "gap_is_direct": false, "least_direct_gap_eV": 1.6, "density_g_per_cm3": 6.77, "volume_Å3_per_atom": 18.93, "magnetic_order": "ferromagnetic", "kind_of_order_is_decided_in_this_method": false, "net_moment_μB_per_formula_unit": 4.0, "band_gap_with_spin_orbit_eV": 1.38, "dimensions_of_bonding": 3, "is_polar": false, "nearest_neighbours_Å": {"Pu–O": 2.28, "Rb–O": 2.71}, "neighbours": {"Rb1": "6 O (2 at 2.71 and 4 at 3.11 Å, the nearest two 180° apart)", "Rb2": "6 O (2 at 2.79 and 4 at 2.81 Å) [RbO₆ octahedron, angles 77 to 103°]", "Rb3": "6 O (2 at 2.73, 2 at 3.04 and 2 at 3.16 Å)", "Pu": "6 O (4 at 2.28 and 2 at 2.29 Å) [PuO₆ octahedron, angles 73 to 101°]", "O1": "2 Pu at 2.28 Å (107° apart) and 4 Rb (1 at 2.71, 1 at 2.79 and 2 at 3.04 Å)", "O2": "2 Pu at 2.28 and 2.29 Å (106° apart) and 4 Rb at 2.73 to 3.16 Å"}, "shortest_distances_of_other_pairs_Å": {"Rb–Rb": 3.39, "Rb–Pu": 3.64, "Pu–Pu": 3.65}, "lowest_mixture_of_other_formulas": [{"formula": "Rb4PuO4", "space_group": "C2/m", "share_of_atoms": 0.75, "formation_energy_eV_per_atom": -2.041, "structure_is_from": "Alexandria"}, {"formula": "PuO2", "space_group": "Fm-3m", "share_of_atoms": 0.25, "formation_energy_eV_per_atom": -3.613, "structure_is_from": "the Materials Project"}], "energy_above_that_mixture_meV_per_atom": -78}, "structure": {"cell": {"a": 6.325, "b": 10.95, "c": 6.907, "beta": 108.25}, "sites": [["Rb", "2a", 0, 0, 0], ["Rb", "2d", 0, 0.5, 0.5], ["Rb", "4g", 0, 0.3451, 0], ["Pu", "4h", 0, 0.1672, 0.5], ["O", "4i", 0.1647, 0, 0.6826], ["O", "8j", 0.2366, 0.1999, 0.3137]], "relaxed_in": "r²SCAN+U (U = 1 eV on Pu)", "before_relaxation": {"source": "a calculated one from the Open Quantum Materials Database", "space_group": "C2/m", "cell": {"a": 6.339, "b": 10.94, "c": 6.909, "beta": 108.34}, "sites": [["Rb", "2a", 0, 0, 0], ["Rb", "2d", 0, 0.5, 0.5], ["Rb", "4g", 0, 0.3436, 0], ["Pu", "4h", 0, 0.1671, 0.5], ["O", "4i", 0.1673, 0, 0.6859], ["O", "8j", 0.235, 0.1991, 0.3113]]}}, "notes_on_the_results": {"notes": ["Through its 6 O, Pu shares edges with 3 Pu. That count leaves out Rb.", "The relaxed crystal is itself among the listed phases, one built by analogy with a form of Rb₂CeO₃.", "The magnetic order is undecided, since the lowest states are too close to rank with confidence.", "An order of the f orbitals strains the crystal by up to 0.3% and shifts atoms by up to 0.02 Å, which is averaged out in the structure that is given.", "Occupations of the f shells' natural orbitals, out of 1 for each spin, with U = 1 eV on Pu: Pu, majority 0.99 × 2, 0.98 × 2, 0.18, 0.16, 0.13 and minority 0.12, 0.10, 0.09, 0.04 × 3, 0.01. These 5f orbitals are found without spin–orbit coupling, which would mix them, so the real states are combinations of them.", "The electrons with a U may settle in several states, and this is the lowest that a search found in this cell. The orbitals with a U have less symmetry than the starting structure, and the atoms were free to follow.", "The band gap is indirect, from the zone-boundary point k = (0.5, 0.5, 0) to a point near k = (0.17, 0.5, 0.42). Both edges of the gap belong to the majority spin. The least direct gap within one spin lies at a point near k = (0.25, 0.17, 0.11). Here k is in the reciprocal axes of the conventional cell."]}, "run_times": {"relaxation_and_ground_state": ["The learned potential PET-OMat, first guess at the structure, which DFT may not use (12 atoms): 8 s on 4 vCPUs (AMD EPYC).", "r²SCAN+U single point, 14 runs (12 atoms, spin-polarised): from 31 s (3×3×3 k-mesh, light settings) to 2.4 min (48 k-points) on 4 vCPUs (Intel Xeon), summing to 13 min.", "r²SCAN+U single point, 15 runs (spin-polarised, light settings): from 11 s (24 atoms, 18 k-points) to 46 s (24 atoms, 24 k-points) on 16 vCPUs, summing to 6.6 min.", "r²SCAN+U search for the lowest filling of the orbitals, 3 runs (12 atoms, 18 k-points, spin-polarised, light settings): 28 s to 4.8 min each on 4 vCPUs (Intel Xeon), summing to 10 min.", "r²SCAN+U relaxation, 6 runs (spin-polarised): from 51 s (12 atoms, 48 k-points, 6 steps) to 4.1 min (24 atoms, 108 k-points, 2 steps) on 16 vCPUs, summing to 11 min.", "r²SCAN+U single point with band energies, 4 runs (12 atoms, spin-polarised): from 22 s (36 k-points, bands at 21 k-points) to 1.8 min (216 k-points, bands at 177 k-points) on 16 vCPUs (Intel Xeon), summing to 5.0 min.", "r²SCAN+U+SOC single point with band energies (12 atoms, 36 k-points, bands at 21 k-points): 69 s on 16 vCPUs (AMD EPYC).", "Together these used 7.9 vCPU-hours."]}}